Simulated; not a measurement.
{"formula": "ZnAlON", "space_group": "Pca2_1", "property": "elastic stiffness", "method": {"name": "r²SCAN, from the stresses under strains of about 1% with the atoms relaxed, at 0 K", "program": "dft", "known_error": "In our tests of r²SCAN on semiconductors and insulators without moments, the bulk modulus was typically 6% from the measured one (167 crystals), and the shear modulus 4%, mostly too high (57)."}, "notes": ["The constants are the independent ones, in Voigt's notation, with x along a and y in the plane of a and b.", "The first three moduli are a polycrystal's, as Hill's means of Reuss's and Voigt's bounds, and they give the sound speeds and the Debye temperature. The hydrostatic bulk modulus is a single crystal's, in the limit of zero pressure. The minimum conductivity is Cahill's estimate of what vibrations alone would carry in the same solid fully disordered, at high temperature, and isn't the crystal's.", "An elastically stable crystal can still have unstable vibrations.", "The remaining notes are on the crystal's structure and ground state.", "The gap in r²SCAN is typically 20 to 30% too narrow, by our tests."], "values": {"bulk_modulus_GPa": 138, "shear_modulus_GPa": 61.2, "young_modulus_GPa": 160, "poisson_ratio": 0.31, "elastically_stable": true, "elastic_constants_GPa": {"C11": 236, "C12": 108, "C13": 89.8, "C22": 206, "C23": 90.6, "C33": 222, "C44": 55.8, "C55": 61.4, "C66": 64.6}, "density_g_per_cm3": 4.23, "hydrostatic_bulk_modulus_GPa": 137, "bulk_modulus_bounds_GPa": [137, 138], "shear_modulus_bounds_GPa": [61.0, 61.5], "universal_anisotropy_index": 0.05, "bulk_over_shear_modulus": 2.25, "young_moduli_along_x_y_z_GPa": [170, 144, 173], "linear_compressibilities_along_x_y_z_per_TPa": [2.05, 2.64, 2.59], "longitudinal_sound_speed_km_per_s": 7.2, "transverse_sound_speed_km_per_s": 3.8, "mean_sound_speed_km_per_s": 4.25, "debye_temperature_K": 553, "minimum_lattice_thermal_conductivity_W_per_m_K": 1.6}, "structure": {"cell": {"a": 5.38, "b": 7.073, "c": 5.049}, "sites": [["Zn", "4a", 0.1588, 0.0651, 0], ["Al", "4a", 0.0774, 0.6168, 0.1065], ["O", "4a", 0.1296, 0.5533, 0.7621], ["N", "4a", 0.0265, 0.1465, 0.6612]], "relaxed_in": "r²SCAN", "starting_structure": "a calculated one from the Open Quantum Materials Database"}, "ground_state": {"method": "r²SCAN", "program": "dft", "energy_above_hull_meV_per_atom": 65, "magnetic_order": "none"}, "notes_on_the_results": {"notes": ["The remaining notes are on the crystal's structure and ground state.", "The crystal lies 65 meV per atom above another structure of this formula, one from OQMD in space group Pmc2_1."]}, "run_times": {"this_property": ["r²SCAN relaxation in a fixed cell for the elastic constants, 7 runs (16 atoms, 96 k-points): from 9 s (2 steps) to 21 s (5 steps) on 16 vCPUs (AMD EPYC), summing to 2.0 min."]}}